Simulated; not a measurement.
{"formula": "C3H8ON2", "space_group": "P2_12_12", "property": "band gap", "method": {"name": "HSE06, without phonons or spin–orbit coupling, but for the values that name the coupling", "program": "dft", "known_error": "In our tests on crystals of molecules or rare-gas atoms, HSE06's gap was 2 to 4.6 eV narrower than our G₀W₀'s and 3.8 narrower than one measured band gap, though 0.3 above one edge of absorption."}, "notes": ["Coordinates of k are in the reciprocal axes of the conventional cell."], "values": {"band_gap_eV": 6.22, "gap_type": "direct", "valence_top_at": "Γ", "conduction_bottom_at": "Γ", "least_direct_gap_eV": 6.22, "band_gap_with_spin_orbit_eV": 6.22}, "structure": {"cell": {"a": 4.675, "b": 10.575, "c": 4.539}, "sites": [["C", "2a", 0, 0, 0.2132], ["C", "4c", 0.1179, 0.6573, 0.7703], ["H", "4c", -0.0499, 0.6796, 0.612], ["H", "4c", 0.0198, 0.6085, 0.9566], ["H", "4c", 0.1628, 0.0712, 0.5939], ["H", "4c", 0.209, 0.7463, 0.8501], ["O", "2a", 0, 0, 0.9377], ["N", "4c", 0.1733, 0.077, 0.3707]], "relaxed_in": "r²SCAN+rVV10", "starting_structure": "a measured one from the Crystallography Open Database"}, "ground_state": {"method": "r²SCAN+rVV10", "program": "dft", "energy_above_hull_meV_per_atom": 93, "band_gap_eV": 5.11, "magnetic_order": "none"}, "notes_on_the_results": {"notes": ["The valence bands are as high at a point near k = (0.15, 0, 0), to within 0.01 eV.", "Spin–orbit coupling doesn't change the gap in r²SCAN on this structure, and so is taken not to change HSE06's.", "The remaining notes are on the crystal's structure and ground state.", "Its volume ends 8% smaller than in the measured structure from which it began. The calculation leaves out thermal and zero-point expansion.", "Another structure of this formula, one from the Materials Project in space group P2_1/c, made of separate C₃H₈ON₂ molecules whose atoms are bonded differently, lies 6 meV per atom below the crystal."]}, "run_times": {"this_property": ["HSE06 single point with band energies (28 atoms, 24 k-points, bands at 5 k-points): 13 s on 16 vCPUs (Intel Xeon).", "r²SCAN single point (28 atoms, 48 k-points): 15 s on 4 vCPUs (Intel Xeon).", "r²SCAN single point (28 atoms, 168 k-points): 8 s on 16 vCPUs (Intel Xeon).", "r²SCAN single point with band energies (28 atoms, 48 k-points, bands at 86 k-points): 5 s on 16 vCPUs (AMD EPYC).", "r²SCAN single point with band energies (28 atoms, 48 k-points, bands at 11 k-points): 30 s on 4 vCPUs (Intel Xeon).", "r²SCAN+SOC single point with band energies (28 atoms, 48 k-points, with a search for the band edges over many further k-points): 17 s on 16 vCPUs (AMD EPYC).", "Together these used 14 vCPU-minutes.", "Of these, the runs added for a study of the band edges with spin–orbit coupling (methods run: r²SCAN, r²SCAN+SOC) used 11 vCPU-minutes.", "A calculation may also rest on runs that weren't added for it."]}}